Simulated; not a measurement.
{"formula": "Mo2Rh3Ir3", "space_group": "Amm2", "property": "Mössbauer parameters", "of": {"nucleus": "193Ir"}, "method": {"name": "r²SCAN", "program": "dft", "known_error": "These runs use's own PAW data, which differ from the ground state's."}, "notes": ["Spin–orbit coupling is left out, which can move the gradients at and beside Ir. In our tests it moved some heavy elements' by next to nothing, and Bi's in Bi₂Se₃ by over half.", "Where the asymmetry is near 1, the signs and Vzz's axis say little."], "structure": {"cell": {"a": 4.365, "b": 5.48, "c": 9.491}, "sites": [["Mo", "2a", 0, 0, 0], ["Mo", "2b", 0.5, 0, 0.3331], ["Rh", "2a", 0, 0, 0.4987], ["Rh", "4e", 0.5, 0.2497, 0.0818], ["Ir", "2b", 0.5, 0, 0.8314], ["Ir", "4d", 0, 0.249, 0.7485]], "relaxed_in": "r²SCAN", "starting_structure": "a calculated one from the Open Quantum Materials Database"}, "values": {"sites": {"Ir1": {"isomer_shift_mm_per_s": 0.82, "quadrupole_splitting_mm_per_s": -1.01, "Vzz_1e21_V_per_m2": -6.55, "asymmetry": 0.14, "Vzz_axis": "along a"}, "Ir2": {"isomer_shift_mm_per_s": 0.81, "quadrupole_splitting_mm_per_s": 0.78, "Vzz_1e21_V_per_m2": 4.6, "asymmetry": 0.81, "Vzz_axis": "at 54° to its shortest bond (to Rh)"}}, "mean_isomer_shift_mm_per_s": 0.81}, "ground_state": {"method": "r²SCAN", "program": "dft", "energy_above_hull_meV_per_atom": 0, "magnetic_order": "none"}, "notes_on_the_results": {"notes": ["The parameters are for atoms at rest. Velocities are for the γ ray of 73 keV. The splitting has the sign of eQVzz, for the ground level's tabulated quadrupole moment Q of +751 mb (Stone, IAEA, INDC(NDS)-0833, 2021). A site's number counts its element's sites in the structure's order.", "By Löwdin's projections in the DFT code, Ir1's d orbitals hold 7.83 electrons, and dxy + dx²−y² − (dxz + dyz)/2 − dz² is +0.06, with z along the axis of Vzz; Ir2's d orbitals hold 7.84 electrons, and dxy + dx²−y² − (dxz + dyz)/2 − dz² is −0.03, with z along the axis of Vzz. These counts move charge from anions to cations, so they compare only between sites with like neighbours, and to about 0.03 electron. A positive imbalance makes Vzz more positive, but uneven p orbitals, which aren't counted, often outweigh it.", "The isomer shift is against Ir metal, from the density at the nucleus by a straight line that is fitted to the measured shifts of 7 sites. So few sites make the known error itself unsure, and five of them are complex ions, which we calculated in salts of our own choice."]}, "run_times": {"this_property": ["r²SCAN single point with electric field gradients (8 atoms, 3,744 k-points): 4.4 min on 4 vCPUs (Intel Xeon).", "r²SCAN single point with electric field gradients on a coarser k-mesh as a check (8 atoms, 1,728 k-points): 2.3 min on 4 vCPUs (Intel Xeon).", "r²SCAN single point (8 atoms, 864 k-points): 59 s on 4 vCPUs (AMD EPYC).", "Together these used 31 vCPU-minutes."]}}